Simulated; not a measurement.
{"material": "amorphous SiO₂/largely crystalline HfO₂ with an oxide layer of 50% Eu and 50% Lu, at 10.9×10¹⁴ cations/cm²", "family": "thinner and thicker dipole layers between amorphous silica and largely crystalline hafnia", "design": {"dopant": "Eu", "codopant": "Lu", "share": 50, "cations": 12}, "added_cations_1e14_per_cm2": {"Eu": 5.44, "Lu": 5.44}, "method": "Learned potentials made this structure. NEP89 quenched the two films, and PET-MAD relaxed them, and then, with every mass set to 25 u, melted the middle of the stack at 5000 K, held it at 3200 K for 4.5 ps, cooled it to 1400 K in 9 ps and then to 100 K, and relaxed it. r²SCAN in VASP at 420 eV (PAW, Γ point, dipole correction) then relaxed it for up to 12 steps, towards 0.12 eV/Å. Atoms tagged 0 stayed where the potentials put them, and those tagged 2 moved as one body. A threshold shift is the vacuum step of a blank, which is the same stack with a layer of HfO₂, less this stack's. The learned potential is poor for open 4f shells, so it melted Y in place of Eu, and only the DFT relaxation tells the two apart. There Eu is trivalent, with its 4f electrons held in the core, so their levels are left out of the gap. Our DFT code has no PAW file of Eu, Gd or Yb with 4f in the core, so VASP calculated these cells. The undoped ones are our DFT code's. The blank's layer has as many cations as this one. What HSE06 adds to the blank is taken from a blank with eight. No cell was tested for whether bonds still join the silica to the hafnia.", "check_against_measurements": "At this dose the method failed its check. With La, Al and Y, mean shifts from the blank were 0.37 V off, where predicting no shift gives 0.29, though the three came out in the measured order. From the stack with no layer, which wasn't the check's zero, they were 0.20 V off. The measured values were interpolated or scaled from other doses, and the other elements and quantities are unchecked at this one. No measured shift was compared for Eu. No measured shift was compared for Lu.", "limits": "There is no silicon channel, gate metal or fixed charge, and the layer was put at the interface by hand. The potentials have no explicit long-range electrostatics. PET-MAD's energies favour large dipoles more than r²SCAN's do, so it probably exaggerates differences between layers. The slab's free faces can set its gap. The melt's height is fixed by an assumed volume for each oxide, which the added thickness mostly repeats.", "note": "This is one small glass. Its step scatters from glass to glass by 0.6 to 1.2 V, depending on the layer, so only the mean of many is a prediction. A state's shares are of its weight inside VASP's PAW spheres, and another division would give other shares.", "zero_of_the_shifts": "The blank only adds HfO₂ to HfO₂, which should shift nothing, yet its vacuum step lies 0.41 ± 0.05 V from that of the stack with no layer, for an unknown cause. So the zero of these shifts is unsure by about that much, and those from the blank were mostly more negative than the measured ones.", "threshold_shift_of_all_cells_V": {"mean": -0.545, "standard_error": 0.083, "cells": 128, "mean_from_the_stack_with_no_layer": -0.135}, "r2SCAN": {"vacuum_step_hafnia_less_silica_eV": -0.591, "slab_gap_eV": 3.959, "highest_filled_state_shares": {"Si": 0.0, "O": 0.91, "Hf": 0.05, "Eu": 0.02, "Lu": 0.02}, "lowest_empty_state_shares": {"Si": 0.02, "O": 0.18, "Hf": 0.07, "Eu": 0.63, "Lu": 0.11}, "threshold_shift_V": -1.252, "largest_force_left_eV_per_angstrom": 0.165, "dopants": {"Eu": {"effective_coordination_number": 4.81, "oxygen_bond_angstrom": 2.277, "share_of_its_oxygens_on_Si": 0.44, "share_of_its_oxygens_on_Hf": 0.36}, "Lu": {"effective_coordination_number": 5.11, "oxygen_bond_angstrom": 2.179, "share_of_its_oxygens_on_Si": 0.46, "share_of_its_oxygens_on_Hf": 0.35}}, "Si_O_Si_bridges": 40, "oxygens_on_one_Si": 16, "O_O_bonds": 0}, "structure_from_the_learned_potentials": {"cell_angstrom": [10.5, 10.5, 31.0], "elements": "Si O O O O Si O Si O O O O O O O O Si O O O O Si Si O Si Si Si Si O O O O O O O O O Si O O O Si Si O O O Si O Si Si Si Si O O Si O O O O O O O Si Si O O Si Si O Si O O Hf O O O Hf O O Hf O Hf Hf Hf O O O Hf Hf Hf O O O O O O O O O O O Hf O Hf Hf O O O Hf Hf O Hf O Hf O O O O O Hf Hf O O O O O Hf O O O O Hf Hf O Hf O O O O O O O Hf Hf O O Eu O O O O Lu Eu Eu O Lu O O Eu Eu O O Lu O Eu O Lu Lu O O O O O Lu", "tags": "111110011001101000000000011101110111111111001001100110110110101100000001212111111121211212121212122122221121111111212222212221112212211122221222111111111111111111111111111111", "positions_angstrom": [[2.755, 10.096, 11.343], [6.073, 3.302, 11.131], [9.056, 9.949, 13.195], [9.398, 7.434, 12.421], [4.047, 0.292, 10.528], [8.188, 0.898, 7.082], [1.486, 5.811, 5.433], [3.183, 1.539, 13.828], [2.996, 8.562, 11.54], [5.612, 6.841, 7.429], [10.018, 4.666, 8.692], [8.537, 3.498, 10.384], [9.916, 4.959, 12.483], [2.063, 1.444, 8.053], [8.631, 9.219, 10.723], [3.98, 1.221, 6.104], [5.26, 0.381, 6.675], [0.76, 6.857, 7.748], [5.217, 0.581, 8.276], [10.128, 4.132, 6.186], [8.543, 2.496, 7.408], [6.962, 6.324, 8.228], [1.515, 7.2, 6.342], [6.756, 0.891, 6.27], [4.861, 9.972, 9.384], [0.816, 4.996, 11.559], [9.859, 2.611, 10.726], [3.742, 3.958, 17.918], [9.312, 0.175, 6.108], [4.818, 1.658, 13.672], [2.845, 3.037, 13.267], [2.637, 0.527, 12.67], [3.102, 7.544, 6.556], [9.371, 1.713, 14.714], [2.71, 1.235, 15.306], [4.711, 8.915, 14.739], [6.217, 9.385, 9.989], [8.681, 6.032, 12.768], [1.546, 10.48, 10.314], [10.276, 1.644, 9.483], [6.619, 5.367, 9.495], [6.23, 1.885, 14.437], [1.259, 4.335, 6.146], [4.125, 8.691, 8.691], [1.142, 5.848, 10.167], [7.865, 5.227, 7.362], [2.407, 1.551, 6.423], [7.932, 6.138, 18.123], [8.419, 8.746, 12.286], [0.943, 5.465, 8.569], [9.067, 4.085, 7.441], [7.714, 9.171, 9.407], [7.482, 5.488, 11.834], [0.387, 9.993, 7.972], [8.845, 1.04, 13.327], [3.706, 4.944, 16.657], [1.448, 0.438, 5.727], [9.567, 1.791, 12.086], [6.155, 0.768, 15.716], [7.754, 7.709, 8.661], [0.76, 3.446, 11.032], [8.077, 10.421, 8.427], [7.16, 4.368, 10.692], [5.744, 9.629, 15.71], [0.643, 8.482, 5.789], [5.111, 9.277, 6.35], [0.287, 9.986, 6.349], [4.492, 8.036, 7.234], [2.027, 2.975, 5.689], [0.948, 0.635, 8.973], [1.867, 4.512, 7.649], [1.84, 5.584, 12.646], [8.567, 9.673, 24.029], [8.943, 7.979, 19.976], [4.687, 9.666, 25.515], [6.119, 2.728, 21.645], [10.312, 0.895, 21.464], [7.72, 10.068, 18.124], [1.337, 0.903, 19.807], [2.237, 6.17, 20.103], [8.959, 3.915, 16.713], [5.05, 7.897, 21.348], [0.733, 0.912, 25.126], [2.356, 9.577, 20.07], [7.452, 0.924, 23.745], [0.858, 6.127, 21.647], [4.353, 6.104, 13.643], [5.984, 0.919, 25.139], [7.725, 6.152, 20.129], [3.324, 6.157, 24.035], [6.152, 9.611, 21.637], [1.878, 9.659, 25.553], [8.894, 9.699, 21.921], [4.687, 6.161, 25.516], [6.459, 7.948, 19.722], [1.879, 6.157, 25.553], [2.432, 9.451, 18.005], [7.132, 6.173, 25.567], [1.882, 2.658, 25.552], [0.911, 2.618, 21.7], [4.737, 4.417, 23.551], [0.735, 7.91, 25.13], [4.733, 0.914, 23.554], [0.734, 4.41, 25.129], [2.336, 2.616, 20.244], [0.14, 1.941, 17.439], [4.69, 2.669, 25.508], [9.018, 4.347, 19.893], [7.66, 2.707, 20.23], [10.287, 7.925, 21.464], [0.906, 9.696, 21.63], [5.021, 0.894, 21.462], [3.792, 4.45, 19.567], [10.264, 4.389, 21.475], [9.98, 0.924, 23.542], [3.615, 2.702, 21.809], [9.984, 7.918, 23.546], [4.737, 7.909, 23.557], [9.937, 9.673, 25.5], [5.984, 4.419, 25.141], [8.57, 6.173, 24.034], [3.627, 9.651, 21.754], [7.455, 7.921, 23.749], [7.133, 2.671, 25.561], [7.13, 9.671, 25.558], [8.989, 0.979, 19.993], [5.062, 4.477, 21.363], [1.212, 7.927, 19.99], [2.206, 0.91, 23.738], [9.938, 6.168, 25.508], [8.866, 2.703, 21.929], [8.568, 2.674, 24.03], [3.323, 9.66, 24.036], [8.871, 6.129, 21.874], [7.729, 9.705, 20.209], [1.985, 6.145, 18.115], [9.982, 4.421, 23.545], [2.21, 7.908, 23.745], [7.454, 4.426, 23.75], [2.206, 4.409, 23.739], [3.898, 0.992, 19.699], [9.94, 2.669, 25.502], [5.986, 7.917, 25.143], [3.322, 2.661, 24.031], [6.984, 8.21, 12.727], [7.254, 1.346, 13.307], [3.646, 7.552, 17.438], [4.98, 2.974, 17.66], [7.373, 2.416, 18.173], [3.618, 6.086, 21.78], [2.415, 2.996, 18.058], [3.532, 6.541, 11.766], [6.845, 4.428, 17.158], [4.026, 2.957, 11.214], [6.47, 0.914, 20.044], [7.126, 7.986, 17.565], [6.688, 3.251, 15.124], [7.155, 8.824, 15.579], [8.731, 1.338, 16.94], [2.806, 4.783, 14.576], [3.761, 7.765, 19.721], [0.841, 4.477, 15.528], [0.428, 4.195, 17.632], [5.18, 9.481, 17.265], [1.971, 0.936, 17.276], [1.178, 4.312, 19.897], [5.667, 0.989, 18.112], [6.062, 7.188, 14.36], [6.164, 6.193, 21.591], [8.215, 5.803, 14.301], [6.47, 4.458, 19.787], [3.711, 4.836, 10.644], [5.666, 6.71, 16.635], [9.458, 3.966, 14.739]]}, "structure_after_r2SCAN": {"cell_angstrom": [10.5, 10.5, 31.0], "elements": "Si O O O O Si O Si O O O O O O O O Si O O O O Si Si O Si Si Si Si O O O O O O O O O Si O O O Si Si O O O Si O Si Si Si Si O O Si O O O O O O O Si Si O O Si Si O Si O O Hf O O O Hf O O Hf O Hf Hf Hf O O O Hf Hf Hf O O O O O O O O O O O Hf O Hf Hf O O O Hf Hf O Hf O Hf O O O O O Hf Hf O O O O O Hf O O O O Hf Hf O Hf O O O O O O O Hf Hf O O Eu O O O O Lu Eu Eu O Lu O O Eu Eu O O Lu O Eu O Lu Lu O O O O O Lu", "tags": "111110011001101000000000011101110111111111001001100110110110101100000001212111111121211212121212122122221121111111212222212221112212211122221222111111111111111111111111111111", "positions_angstrom": [[2.722, 10.016, 11.313], [6.12, 3.308, 11.115], [9.311, 9.858, 13.104], [9.561, 7.355, 12.349], [4.007, 0.248, 10.515], [8.188, 0.898, 7.082], [1.486, 5.811, 5.433], [3.301, 1.495, 13.608], [2.946, 8.472, 11.424], [5.612, 6.841, 7.429], [10.018, 4.666, 8.692], [8.561, 3.498, 10.325], [9.993, 4.878, 12.448], [2.063, 1.444, 8.053], [8.705, 9.178, 10.674], [3.98, 1.221, 6.104], [5.26, 0.381, 6.675], [0.76, 6.857, 7.748], [5.217, 0.581, 8.276], [10.128, 4.132, 6.186], [8.543, 2.496, 7.408], [6.962, 6.324, 8.228], [1.515, 7.2, 6.342], [6.756, 0.891, 6.27], [4.861, 9.972, 9.384], [0.879, 4.945, 11.52], [9.882, 2.611, 10.644], [3.934, 3.87, 17.787], [9.312, 0.175, 6.108], [4.927, 1.54, 13.409], [2.939, 2.929, 12.909], [2.633, 0.324, 12.708], [3.102, 7.544, 6.556], [9.55, 1.653, 14.563], [2.903, 1.487, 15.144], [4.709, 8.687, 14.788], [6.231, 9.405, 9.991], [8.789, 5.989, 12.734], [1.514, 10.495, 10.327], [10.271, 1.66, 9.388], [6.631, 5.369, 9.494], [6.304, 1.722, 14.258], [1.259, 4.335, 6.146], [4.125, 8.691, 8.691], [1.146, 5.846, 10.158], [7.865, 5.227, 7.362], [2.407, 1.551, 6.423], [8.185, 6.049, 17.931], [8.59, 8.676, 12.232], [0.943, 5.465, 8.569], [9.067, 4.085, 7.441], [7.728, 9.169, 9.405], [7.576, 5.483, 11.801], [0.387, 9.993, 7.972], [8.991, 0.935, 13.221], [3.998, 4.874, 16.538], [1.448, 0.438, 5.727], [9.604, 1.741, 11.963], [6.095, 0.651, 15.553], [7.754, 7.709, 8.661], [0.8, 3.418, 10.936], [8.077, 10.421, 8.427], [7.205, 4.374, 10.674], [5.811, 9.503, 15.614], [0.643, 8.482, 5.789], [5.111, 9.277, 6.35], [0.287, 9.986, 6.349], [4.492, 8.036, 7.234], [2.027, 2.975, 5.689], [0.948, 0.635, 8.973], [1.867, 4.512, 7.649], [1.934, 5.487, 12.595], [8.856, 9.539, 23.8], [9.177, 7.851, 19.787], [4.975, 9.532, 25.287], [6.361, 2.607, 21.416], [10.56, 0.765, 21.235], [7.96, 9.894, 17.954], [1.593, 0.779, 19.639], [2.474, 6.043, 19.927], [9.116, 3.77, 16.56], [5.3, 7.764, 21.128], [1.021, 0.778, 24.898], [2.589, 9.433, 19.884], [7.741, 0.79, 23.517], [1.098, 6.005, 21.45], [4.462, 6.024, 13.508], [6.272, 0.785, 24.911], [7.969, 6.036, 19.919], [3.613, 6.023, 23.806], [6.398, 9.468, 21.425], [2.166, 9.525, 25.325], [9.154, 9.586, 21.701], [4.975, 6.027, 25.288], [6.7, 7.807, 19.508], [2.167, 6.022, 25.325], [2.61, 9.322, 17.835], [7.42, 6.039, 25.339], [2.17, 2.524, 25.324], [1.15, 2.482, 21.512], [5.025, 4.282, 23.323], [1.023, 7.776, 24.902], [5.021, 0.78, 23.326], [1.022, 4.275, 24.901], [2.565, 2.495, 20.087], [0.36, 1.889, 17.337], [4.978, 2.534, 25.28], [9.285, 4.2, 19.644], [7.896, 2.582, 20.021], [10.536, 7.795, 21.251], [1.15, 9.562, 21.415], [5.265, 0.763, 21.252], [4.033, 4.37, 19.41], [10.502, 4.261, 21.263], [10.268, 0.79, 23.314], [3.872, 2.562, 21.611], [10.272, 7.784, 23.318], [5.025, 7.775, 23.328], [10.225, 9.539, 25.272], [6.272, 4.285, 24.913], [8.858, 6.038, 23.806], [3.885, 9.53, 21.542], [7.743, 7.787, 23.521], [7.421, 2.536, 25.333], [7.418, 9.536, 25.33], [9.227, 0.858, 19.766], [5.326, 4.363, 21.164], [1.453, 7.792, 19.8], [2.494, 0.775, 23.51], [10.226, 6.033, 25.279], [9.116, 2.577, 21.703], [8.856, 2.539, 23.802], [3.611, 9.526, 23.808], [9.123, 5.978, 21.648], [7.965, 9.572, 20.02], [2.147, 5.974, 17.957], [10.27, 4.287, 23.317], [2.499, 7.774, 23.516], [7.743, 4.292, 23.522], [2.495, 4.275, 23.511], [4.133, 0.881, 19.492], [10.229, 2.535, 25.274], [6.274, 7.782, 24.915], [3.611, 2.527, 23.803], [7.165, 8.127, 12.69], [7.38, 1.086, 13.23], [3.816, 7.423, 17.171], [5.118, 2.82, 17.525], [7.53, 2.279, 18.001], [3.88, 5.962, 21.587], [2.586, 2.958, 17.921], [3.555, 6.495, 11.685], [6.966, 4.351, 16.951], [4.055, 2.94, 10.894], [6.718, 0.776, 19.866], [7.363, 7.879, 17.375], [6.769, 3.102, 14.905], [7.239, 8.766, 15.396], [8.956, 1.185, 16.818], [2.982, 4.554, 14.481], [3.983, 7.638, 19.528], [0.978, 4.374, 15.439], [0.543, 4.082, 17.549], [5.386, 9.365, 17.206], [2.215, 0.864, 17.117], [1.423, 4.19, 19.758], [5.848, 0.887, 17.972], [6.172, 7.059, 14.255], [6.417, 6.076, 21.378], [8.335, 5.734, 14.262], [6.722, 4.345, 19.588], [3.705, 4.901, 10.434], [5.946, 6.598, 16.413], [9.638, 3.874, 14.627]]}, "run_times": ["melt and quench of 2 cells with the learned potential PET-MAD, 64 runs (174 atoms): 2,977 to 5,186 s each on 4 vCPUs (AMD EPYC, Intel Xeon).", "r²SCAN relaxation in VASP, 128 runs (174 atoms): 2,202 to 7,858 s each on 16 vCPUs (AMD EPYC, Intel Xeon).", "HSE06 single point in VASP, 4 runs (174 atoms): 1,638 to 2,605 s each on 16 vCPUs (AMD EPYC, Intel Xeon)."]}